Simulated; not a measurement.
{"formula": "Cs2AmTe3O12", "space_group": "R-3m", "property": "magnetic ground state among collinear orders", "method": {"name": "r²SCAN", "program": "dft", "known_error": "On compounds of Ce, Yb and the actinides in our tests, it told rightly whether a magnet has a net moment or is an antiferromagnet in 29 of 41, and gave moments to 30 of 43 that have no magnetic order."}, "notes": ["The moments are spins alone, and a site's is that within a sphere whose radius is about 0.4 of its atom's shortest bond.", "A label such as O2 counts that element's sites, in the structure's order.", "The values with spin–orbit coupling rest on a further run, with no atom moved and the spins started along c. All the others leave it out.", "Nearly all the compounds of Am from which the hull is built are copies of like elements' compounds, so a missing competing phase is likelier than usual.", "A partly filled 5f shell has several states in r²SCAN, and a calculation can end in one that is up to 0.1 eV per atom above the lowest, with another gap and another ranking of the magnetic orders. In our tests against measurement, r²SCAN bound trivalent americium too weakly, by about 0.8 eV for each Am atom, and tetravalent by 0.4. So it can make americium divalent where it really isn't.", "The moments on americium are the spins alone, without the orbital moment, which opposes the spin and is usually as large or larger. The real moments on americium, and their order, may be quite different, or they may vanish.", "r²SCAN puts the filled 5f levels of americium too high and the empty ones too low, so the real gap may be much wider than r²SCAN's, as it was by 1.5 to 2 eV in our tests of three dioxides.", "With spin–orbit coupling a gap in r²SCAN is usually too narrow, so it needn't be nearer the real one than the gap without."], "caution": "Some of these results are doubtful; see the notes after them.", "structure": {"cell": {"a": 7.277, "c": 19.168}, "sites": [["Cs", "6c", 0, 0, 0.3793], ["Am", "3a", 0, 0, 0], ["Te", "9d", 0.5, 0, 0.5], ["O", "18h", 0.1308, 0.8692, 0.185], ["O", "18h", 0.1368, 0.8632, 0.9295]], "relaxed_in": "r²SCAN", "starting_structure": "a guess, made by putting other elements into another crystal's structure, with its cell estimated from like compounds, by learned potentials and a fit to DFT's volumes"}, "values": {"magnetic_order": "antiferromagnetic", "kind_of_order_is_decided_in_this_method": true, "net_moment_μB_per_formula_unit": 0.0, "site_moments_μB": {"Am": [4.56, -4.56], "O2": [0.04, -0.04]}, "with_spin_orbit": {"sizes_of_spin_moments_μB": {"Am": 4.39}}, "without_it_on_the_same_k_points": {"sizes_of_spin_moments_μB": {"Am": 4.56}}, "list_of_orders": [{"order": "the ground state's order (spins opposed in 2/3 of the Am–Am pairs at 7.28 Å and 2/3 at 7.65 Å)", "energy_meV_per_magnetic_atom": -3.5}, {"order": "spins opposed in none of the Am–Am pairs at 7.28 Å and all at 7.65 Å", "energy_meV_per_magnetic_atom": -2.0}, {"order": "spins opposed in 2/3 of the Am–Am pairs at 7.28 Å and 1/3 at 7.65 Å", "energy_meV_per_magnetic_atom": -1.6}, {"order": "parallel spins", "energy_meV_per_magnetic_atom": 0}]}, "ground_state": {"method": "r²SCAN", "program": "dft", "energy_above_hull_meV_per_atom": 0}, "notes_on_the_results": {"notes": ["By their coarse meshes of k-points, the list's energies can be several meV off.", "Spins are opposed in 2/3 of the Am–Am pairs at 7.28 Å and in 2/3 at 7.65 Å. The spins form alternating (012) layers, 5.3 Å apart. With its spins parallel, the net moment is 5.00 μB per formula unit, which counts the spin outside the spheres too.", "This is the lowest state found from four collinear starts. The list's distances and energies, per Am, are from rougher runs with fewer k-points, on the structure relaxed from parallel spins. With the full k-points, and relaxed only where that promised a gain, this state lies 2.6 meV per Am below parallel spins. Relaxing this order promised next to no gain, so its structure is the one to which the parallel start relaxed.", "The ground state's band edges weren't searched for again with spin–orbit coupling, so its gap with that may be too wide."]}}